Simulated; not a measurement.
{"formula": "HfZn3", "space_group": "Cmcm", "property": "electric field gradients and quadrupole couplings", "method": {"name": "r²SCAN", "program": "dft", "known_error": "In our tests on 74 crystals, 83 quadrupole couplings of various elements lay typically 10% from the measured ones, and within 25% four times in five, though small ones can be far off."}, "notes": ["The gradients are for atoms at rest. Vzz is the tensor's principal value of largest size. A coupling is the size of eQVzz/h, for the isotope's tabulated quadrupole moment Q (Stone, IAEA, INDC(NDS)-0833, 2021). A site's number counts its element's sites in the structure's order.", "Spin–orbit coupling is left out, which can move the gradients at and beside Hf. In our tests it moved some heavy elements' by next to nothing, and Bi's in Bi₂Se₃ by over half."], "caution": "Some of these results are doubtful; see the notes after them.", "values": {"sites": {"Hf": {"Vzz_1e21_V_per_m2": -13.3, "asymmetry": 0.02, "isotope": "177Hf", "quadrupole_coupling_size_MHz": 1082, "highest_NQR_line_MHz": 232}, "Zn1": {"Vzz_1e21_V_per_m2": 4.0, "asymmetry": 0.47, "Vzz_axis": "along b", "isotope": "67Zn", "quadrupole_coupling_size_MHz": 11.8, "highest_NQR_line_MHz": 3.4}, "Zn2": {"Vzz_1e21_V_per_m2": -4.76, "asymmetry": 0.95, "Vzz_axis": "towards a neighbouring Hf", "isotope": "67Zn", "quadrupole_coupling_size_MHz": 14.0, "highest_NQR_line_MHz": 3.74}}}, "structure": {"cell": {"a": 6.081, "b": 9.642, "c": 4.284}, "sites": [["Hf", "4c", 0, 0.1423, 0.25], ["Zn", "4c", 0, 0.6718, 0.25], ["Zn", "8g", 0.2147, 0.4108, 0.25]], "relaxed_in": "r²SCAN", "starting_structure": "a calculated one from the Open Quantum Materials Database"}, "ground_state": {"method": "r²SCAN", "program": "dft", "energy_above_hull_meV_per_atom": 5, "magnetic_order": "none"}, "notes_on_the_results": {"notes": ["At Hf, a coarser mesh of k-points may change the gradient by up to a quarter, or by 0.04 × 10²¹ V/m² where it is small.", "Where the asymmetry is near 1, Vzz's sign and axis say little."]}, "run_times": {"this_property": ["r²SCAN single point with electric field gradients, 2 runs (8 atoms): 14 s (1,536 k-points) and 26 s (3,120 k-points) on 16 vCPUs (AMD EPYC)."]}}